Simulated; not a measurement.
{"formula": "CsLi2Br2Cl", "space_group": "Cmcm", "property": "effective masses", "method": {"name": "r²SCAN+rVV10 without spin–orbit coupling or phonons, as the bare bands' conductivity masses, averaged over each edge's carriers at 300 K", "program": "The DFT code and BoltzTraP2 26.3.1", "known_error": "We have no test on bands as narrow as its holes', whose masses depend strongly on the functional, and whose real carriers often hop as small polarons, while in our tests the electrons' masses of 12 semiconductors were 8% off HSE06's."}, "notes": ["A carrier's mass is the harmonic mean over directions.", "The distance to the next band is the least at one k-point, among the states within 0.1 eV of the edge.", "Spin–orbit coupling splits a degenerate valence top, and can make the holes' density-of-states mass lighter.", "Coordinates of k are in the reciprocal axes of the conventional cell.", "The remaining notes are on the crystal's structure and ground state.", "The gap of a halide in r²SCAN+rVV10 is typically 25 to 35% too narrow, by our tests."], "caution": "Some of these results are doubtful; see the notes after them.", "structure": {"cell": {"a": 9.946, "b": 11.532, "c": 5.955}, "sites": [["Cs", "4c", 0, 0.1721, 0.25], ["Li", "8e", 0.3482, 0, 0], ["Br", "8g", 0.2118, 0.8797, 0.25], ["Cl", "4c", 0, 0.5944, 0.25]], "relaxed_in": "r²SCAN+rVV10", "starting_structure": "a calculated one from the Alexandria database"}, "values": {"electron_mass_mₑ": 0.4, "electron_masses_by_direction_mₑ": {"along a": 0.39, "along b": 0.39, "along c": 0.42}, "electron_density_of_states_mass_mₑ": 0.39, "effective_density_of_conduction_states_at_300_K_per_cm3": 6.2e+18, "conduction_bottom_at": "Γ", "distance_to_the_next_conduction_band_eV": 0.5, "hole_mass_mₑ": 3.6, "hole_masses_by_direction_mₑ": {"along c": 2.5, "along b": 2.7, "along a": 14}, "hole_density_of_states_mass_mₑ": 9.2, "effective_density_of_valence_states_at_300_K_per_cm3": 7e+20, "valence_top_at": "zone-boundary point k = (0, 0, 0.5)", "distance_to_the_next_valence_band_eV": 0.0}, "ground_state": {"method": "r²SCAN+rVV10", "program": "dft", "energy_above_hull_meV_per_atom": 21, "magnetic_order": "none"}, "notes_on_the_results": {"notes": ["Two bands meet at the valence top, to within 5 meV.", "With spin–orbit coupling the valence top is at Γ, so the holes' masses may differ from these."]}, "run_times": {"this_property": ["r²SCAN+rVV10 single point with band energies, 6 runs (12 atoms, 32 k-points): from 5 s (bands at 136 k-points) to 20 s (bands at 320 k-points) on 16 vCPUs, summing to 73 s.", "r²SCAN+rVV10 single point with band energies (12 atoms, 32 k-points, bands at 1 k-point): 9 s on 4 vCPUs (Intel Xeon).", "BoltzTraP2, band interpolation and Boltzmann transport (12 atoms, 7 bands, 632 irreducible k-points): 13 s on 4 vCPUs (AMD EPYC).", "Together these used 21 vCPU-minutes."]}}